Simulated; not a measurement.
{"subject": "Diffusion of one Ge adatom on bare TaC(100)", "series": ["Adatoms on bare TaC(100), in which the adatom changes", "Ge adatoms on bare faces of compounds and semiconductors, in which the substrate changes"], "substrate": "The cell has Ta₃₆C₃₆ and one adatom, in 9.45 × 9.45 Å at 90°, and is 22.2 Å high. The slab was cut from the bulk crystal, with 4 atomic layers. The lowest 2 are held at the bulk's places. Its lattice constants are r²SCAN+rVV10's. The clean slab was relaxed in each semilocal method, also from one random shake, which found nothing lower by over 0.02 eV.", "method": {"r²SCAN+rVV10": "Plane-wave PAW in the DFT code, with a cutoff of 450 eV (the middle of a smooth one), 4 × 4 k-points shifted off Γ, Gaussian smearing of 0.15 eV extrapolated to zero, and a dipole correction. Sites and saddles were run without spin, unless a test of each found a lower magnetic state. Each site and saddle is converged to 0.03 eV/Å on DFT's own forces, and each saddle's DFT curvature along its path is negative or nearly zero, unless a doubt says otherwise. Forces had an SCF tolerance of 1e-6 eV an atom, which is looser than the default. Each energy had the default, and the program's search for lower electronic states.", "rev-vdW-DF2": "Converged in the same way in the same cell, with a cutoff of 420 eV. Its points began at r²SCAN+rVV10's, and it had no search of its own for other sites or paths.", "RPBE": "Converged in the same way in the same cell, with a cutoff of 420 eV. Its points began at r²SCAN+rVV10's, and it had no search of its own for other sites or paths.", "search": "The learned potential PET-MAD-S v1.6.0, corrected to this case's 12 r²SCAN+rVV10 points, proposed the structures. From 6 unlike places it found 1 site and traced 1 path between sites. Exchange with the surface's atoms isn't covered. Every energy here is DFT's, but which sites a saddle joins, and the stability of each point in other directions, rest on that corrected potential.", "left_out": "The energies have no zero-point or thermal part, and no spin–orbit coupling. The cell is neutral, and the surface has no defects but those named."}, "known_errors": ["Against 87 measured barriers on flat faces, mostly of metals, r²SCAN+rVV10's median error is 26% (0.08 eV), more often too high than too low, which misses our mark of 20%. Between cases that share an adatom or a substrate and differ by over 0.1 eV, it has the right order in 169 of 186 pairs, with a mean error of 47% of the mean difference. The measurements have errors too, and those of different laboratories sometimes differ severalfold. Only 9 of them aren't on metals (Ge(001), Si(001), TiO2(110), graphene), and there the median error is 31% (0.09 eV), or 26% in PBEsol.", "Against 26 measured adsorption energies of metal atoms, nearly all on metals, r²SCAN+rVV10's median error is 26% (0.53 eV; always guessing the measured median gives 15%), and it binds too strongly in 21. That misses our mark of 10%.", "A harder search from other starts, begun on another potential, was made for 19 random cases of this sort (4 slower ones, on the less symmetric faces above all, had not ended, and may do worse). It changed 1 of 18 barriers by over 0.03 eV (+0.12 eV), and 3 more had a value in only one of the searches. Rearranged structures are only met by chance, and it met one over 0.1 eV below the usual search's lowest in 4 of those cases. In one its lowest site was 0.1 eV (3%) lower.", "Thicker or wider slabs of this sort weren't tried with an adatom."], "meanings": "An adsorption energy is from the clean slab and the free atom, and is negative where the atom binds. A barrier for hopping is the highest saddle on the lowest route that was found from the adatom's lowest site to a copy of it, less that site's energy. A structure counts as rearranged, and not as a site, if an atom of the slab has left its place, or if the adatom lies over 2 Å below where it would touch the slab from above (by covalent radii).", "energies_eV": {"barrier for hopping, in the easiest direction": {"r²SCAN+rVV10": 0.567, "rev-vdW-DF2": 0.529, "RPBE": 0.495}, "adsorption energy": {"r²SCAN+rVV10": -4.157, "rev-vdW-DF2": -3.997, "RPBE": -3.366}}, "agreement_between_methods": ["The barrier for hopping spans 0.072 eV among these 3 methods, or 14% of their mean size.", "The adsorption energy spans 0.791 eV among these 3 methods, or 21% of their mean size.", "They agree on the sign of each energy that more than one of them gives."], "rates_per_second": {"about": "At 25, 100, 250 and 400 °C, for crossing one copy of that saddle from the site that its barrier counts from, by transition-state theory with no tunnelling or recrossing. Every method takes r²SCAN+rVV10's prefactors, which treat the adatom alone, on a held slab, as a quantum harmonic oscillator. The prefactors haven't been checked against measurements, and an error of 0.1 eV in a barrier changes a rate 49-fold at 25 °C and 5.6-fold at 400 °C.", "hopping, in the easiest direction": {"prefactor": "1.4e12, 1.4e12, 1.4e12, 1.4e12 (from vibrations of 2.5, 2.5 and 7.1 THz at the site, and 5.2 and 6.1 THz across the saddle)", "r²SCAN+rVV10": "3.6e2, 3.1e4, 4.8e6, 7.9e7", "rev-vdW-DF2": "1.6e3, 9.9e4, 1.1e7, 1.5e8", "RPBE": "6.0e3, 2.9e5, 2.4e7, 2.7e8", "fastest_over_slowest": "16, 9.4, 4.9, 3.5"}}, "routes_in_r²SCAN+rVV10": {"barrier for hopping, in the easiest direction": "Routes of this height span the whole plane. On the corrected potential one of them has 1 move, of 3.1 Å, and advances by (0.0, 3.1) Å."}, "sites_and_saddles_in_r²SCAN+rVV10": {"lowest site": {"nearest_neighbours_A": "1 C at 1.98, 4 Ta at 2.98", "height_over_the_clean_slab's_outermost_atom_A": 1.82, "most_displaced_atom_of_the_slab": "C, by 0.15 Å", "adatom's_Bader_charge_e": -0.1, "adatom's_Hirshfeld_moment_muB": 0.0, "change_in_the_work_function_eV": 0.53, "atoms_around_the_adatom_A": "Ge 0.00 0.00 0.00; C 0.00 0.00 -1.98; Ta -1.60 -1.60 -1.94; Ta 1.60 -1.60 -1.94; Ta 1.60 1.60 -1.94; Ta -1.60 1.60 -1.94; C 0.00 -3.17 -1.84; C 3.17 0.00 -1.84; C -3.17 0.00 -1.84; C 0.00 3.17 -1.84; Ta 0.00 0.00 -4.06"}, "saddle of the hop": {"energy_over_the_lowest_site_eV": 0.567, "nearest_neighbours_A": "1 C at 2.34, 1 C at 2.35, 2 Ta at 2.60", "height_over_the_clean_slab's_outermost_atom_A": 1.81, "most_displaced_atom_of_the_slab": "Ta, by 0.13 Å", "adatom's_Bader_charge_e": 0.05, "adatom's_Hirshfeld_moment_muB": 0.0, "change_in_the_work_function_eV": 0.29, "adatom's_rough_share_of_the_motion_along_the_path": 0.98, "atoms_around_the_adatom_A": "Ge 0.00 0.00 0.00; C 1.56 0.00 -1.75; C -1.57 0.00 -1.75; Ta 0.00 -1.70 -1.96; Ta 0.00 1.70 -1.96; C 1.58 -3.17 -1.82; C 1.58 3.17 -1.82; C -1.58 -3.17 -1.82; C -1.58 3.17 -1.82; Ta 3.16 1.59 -1.98; Ta 3.16 -1.59 -1.98; Ta -3.17 1.59 -1.98; Ta -3.17 -1.59 -1.98"}}, "clean_surface": {"work_function_eV": {"r²SCAN+rVV10": 3.59, "rev-vdW-DF2": 3.88, "RPBE": 3.41}, "top_layer's_d_band_centre_from_the_Fermi_level_eV": {"r²SCAN+rVV10": {"Ta": 0.7}}}, "free_atom": {"moment_muB": {"r²SCAN+rVV10": 2.0, "rev-vdW-DF2": 2.0, "RPBE": 2.0}}, "run_times": ["r²SCAN+rVV10 relaxation of a clean slab (72 atoms): 499 s on 16 vCPUs (AMD EPYC).", "search for sites and paths on the learned potential PET-MAD-S v1.6.0 (73 atoms): 90 s on 8 vCPUs (AMD EPYC).", "r²SCAN+rVV10 single points that steer the search in the DFT code (73 atoms): 26 s on one H100.", "search for sites and paths on the learned potential PET-MAD-S v1.6.0, corrected to the DFT points so far, 2 runs (73 atoms): 114 to 160 s each on 8 vCPUs (AMD EPYC, Intel Xeon).", "r²SCAN+rVV10 points that settle a minimum, and its search for lower states, in the DFT code (73 atoms): 46 s on one H100.", "r²SCAN+rVV10 points that settle a saddle, and its search for lower states, in the DFT code (73 atoms): 54 s on one H100.", "r²SCAN+rVV10 single point of a clean slab, with the search for lower states, in the DFT code (72 atoms): 606 s on 16 vCPUs (Intel Xeon).", "r²SCAN+rVV10 states of a free atom in the DFT code (1 atoms): 199 s on 8 vCPUs (Intel Xeon).", "r²SCAN+rVV10 single points for the adatom's vibrations in the DFT code, 2 runs (73 atoms): 25 to 46 s each on one H100.", "rev-vdW-DF2 relaxation of a clean slab, 2 runs (72 atoms): 44 to 298 s each on 16 vCPUs (AMD EPYC).", "rev-vdW-DF2 single point of a clean slab, with the search for lower states, in the DFT code (72 atoms): 289 s on 16 vCPUs (AMD EPYC).", "rev-vdW-DF2 states of a free atom in the DFT code (1 atoms): 137 s on 8 vCPUs (AMD EPYC 9755).", "rev-vdW-DF2 points that settle a minimum, and its search for lower states, in the DFT code (73 atoms): 36 s on one H100.", "rev-vdW-DF2 points that settle a saddle, and its search for lower states, in the DFT code (73 atoms): 50 s on one H100.", "RPBE relaxation of a clean slab, 2 runs (72 atoms): 25 to 300 s each on 16 vCPUs (AMD EPYC).", "RPBE single point of a clean slab, with the search for lower states, in the DFT code (72 atoms): 260 s on 16 vCPUs (AMD EPYC).", "RPBE states of a free atom in the DFT code (1 atoms): 73 s on 8 vCPUs (AMD EPYC 9755).", "RPBE points that settle a minimum, and its search for lower states, in the DFT code (73 atoms): 30 s on one H100.", "RPBE points that settle a saddle, and its search for lower states, in the DFT code (73 atoms): 46 s on one H100."]}